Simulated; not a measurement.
{"material": "amorphous Sn₀.₈Ga₀.₂O₁.₉ on GaN", "family": "amorphous insulators on GaN and silicon carbide", "design": {"channel": "GaN", "host": "Sn", "guest": "Ga", "share": 0.2, "nitrogen": 0}, "what": "band alignment of amorphous Sn₀.₈Ga₀.₂O₁.₉ on GaN(0001)", "method": "The line-up is the mean of 10 stacks in r²SCAN, and the insulator's edges are the median of 6 vibrating cells in dielectric-dependent PBE0. All were quenched with the learned potential PET-MAD. The channel's edges are HSE06's, with spin–orbit coupling. The code is our DFT code, but for the channel's lattice and spin–orbit shift and the permittivity, which are VASP's. The interfaces are abrupt, with no interlayer. A stack has a gap if r²SCAN gives it over 0.3 eV at its one k-point. The others are averaged in, and the barriers are unsound if they are the majority. The optical permittivity is from r²SCAN in VASP.", "check_against_measurements": {"summary": "Barriers for holes were compared with 18 photoemission values from three groups, mostly of simple oxides on GaN. A change of insulator within one group's values was 0.63 eV off, against 1.03 eV for predicting no change, but among the metal oxides alone it was hardly better than predicting no change. Barriers for electrons failed the same check (1.6 eV off, no better than no change), and oxynitrides, the interface's own dipole and the other properties are unchecked.", "properties": {"barrier for holes": {"bar": "missed, with an error in a change of 0.63 eV, where 0.5 was allowed and predicting no change gives 1.03", "least_change_taken_as_resolved": "0.65 eV"}}, "failed": {"barrier for electrons": "an error in a change of 1.63 eV, against a bar of 0.50 and 1.60 for predicting no change"}}, "caveats": ["The hybrid's gaps of these glasses can miss those of real films by about 2 eV either way. Silica's is 9.9 eV against a measured 8.9 (Afanas'ev and Stesmans, 2000), and MgO's barriers on GaN are 2.3 eV for holes and 0.1 for electrons, against a measured 1.2 and 2.8 (Supardan and colleagues, 2019)."], "caution": "Some of these results are doubtful; see the notes after them.", "percent_of_stacks_with_a_gap": 100.0, "channel_gap_ev": 3.154, "values": {"electron_barrier_ev": -1.122, "hole_barrier_ev": 1.03, "insulator_gap_ev": 3.062, "density_g_cm3": 5.925, "optical_permittivity": 3.996}, "standard_errors_of_sampling": {"electron_barrier_ev": 0.149, "hole_barrier_ev": 0.15, "insulator_gap_ev": 0.084, "density_g_cm3": 0.071, "optical_permittivity": 0.053}, "definitions": "The barrier for holes is the channel's valence edge less the insulator's, and that for electrons is the insulator's conduction edge less the channel's. By our own rule, the glass's valence edge passes over one filled level for every 20 anions, which in oxides usually puts it 0.2 to 0.7 eV under the highest, and with nitrogen can put it further. Its conduction edge passes over up to as many empty levels that are spread over fewer than ten atoms.", "notes_on_the_results": {"known_limit": "Against 12 measured cases on GaN and SiC, ten of this method's conduction edges were within about 0.8 eV, as often high as low. MgO's was about 3 eV too low, and that of an oxide of Al and Ti 1.5 eV too high. So a change in the barrier for electrons between insulators was no better than predicting none. "}, "run_times": ["r²SCAN and HSE06 on the channel's crystal in our DFT code (4 atoms): 11 s on 16 vCPUs (Intel Xeon).", "melt, quench and vibrations of the glass with PET-MAD, 6 runs (116 atoms): 1,945 to 2,359 s each on 4 vCPUs (AMD EPYC, Intel Xeon).", "r²SCAN relaxation of the glass in our DFT code, 6 runs (116 atoms): 123 to 520 s each on 16 vCPUs (AMD EPYC, Intel Xeon).", "levels of the glass in our DFT code, once with HSE06 and twice with dielectric-dependent PBE0, 6 runs (116 atoms): 634 to 884 s each on 16 vCPUs (Intel Xeon).", "melt and quench of the insulator on the channel with PET-MAD, 10 runs (293 atoms): 682 to 1,850 s each on 16 vCPUs (AMD EPYC, Intel Xeon).", "r²SCAN relaxation of the stack in our DFT code, 10 runs (383 atoms): 362 to 618 s each on 16 vCPUs (AMD EPYC, Intel Xeon)."]}